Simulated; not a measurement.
{"material": "amorphous SiO₂/largely crystalline HfO₂ with an oxide layer of 50% Dy and 50% P", "family": "dipole layers between amorphous silica and largely crystalline hafnia", "design": {"dopant": "Dy", "codopant": "P", "share": 50}, "added_cations_1e14_per_cm2": {"Dy": 3.63, "P": 3.63}, "method": "Learned potentials made this structure. NEP89 quenched the two films, and PET-MAD relaxed them, and then, with every mass set to 25 u, melted the middle of the stack at 5000 K, held it at 3200 K for 4.5 ps, cooled it to 1400 K in 9 ps and then to 100 K, and relaxed it. r²SCAN in our DFT code at 500 eV (PAW, Γ point, dipole correction) then relaxed it for up to 12 steps, towards 0.12 eV/Å. Atoms tagged 0 stayed where the potentials put them, and those tagged 2 moved as one body. The undoped stacks' and crystalline oxides' values were calculated beforehand in our DFT code, with the same PAW files. A threshold shift is the vacuum step of a blank, which is the same stack with a layer of HfO₂, less this stack's. The learned potential is poor for open 4f shells, so it melted Y in place of Dy, and only the DFT relaxation tells the two apart. There Dy is trivalent, with its 4f electrons held in the core, so their levels are left out of the gap. In trials with P alone, no chain of bonds joined the silica to the hafnia in 3 of 16 cells. The shift of such a cell is that of two separate faces with the oxide between them, and not of a bonded gate stack.", "check_against_measurements": "This method missed its check: for six elements, differences between mean shifts were 0.32 V off, where 0.25 was allowed and predicting no change gives 0.44. That supports a large change's direction, and not its size. The other quantities are unchecked. Measured with Dy alone, in other stacks: about −0.25 V from a 1 nm cap, of which an unknown share reached the interface (Van Elshocht et al., Journal of Vacuum Science and Technology B 27, 209, 2009). No measured shift was compared for P.", "limits": "There is no silicon channel, gate metal or fixed charge, and the layer was put at the interface by hand. The potentials have no explicit long-range electrostatics. PET-MAD's energies favour large dipoles more than r²SCAN's do, so it probably exaggerates differences between layers. The slab's free faces can set its gap. The melt's height is fixed by an assumed volume for each oxide, which the added thickness mostly repeats.", "note": "This is one small glass. Its step scatters from glass to glass by 0.6 to 1.2 V, depending on the layer, so only the mean of many is a prediction. A state's shares are as our DFT code divides it among the atoms, and another division would give other shares.", "caution": "Some of these results are doubtful; see the notes after them.", "zero_of_the_shifts": "The blank only adds HfO₂ to HfO₂, which should shift nothing, yet its vacuum step lies 0.26 ± 0.05 V from that of the stack with no layer, for an unknown cause. So the zero of these shifts is unsure by about that much, and those from the blank were mostly more negative than the measured ones. This layer's mean shift is negative from the blank and positive from the stack with no layer, so the calculation doesn't show which way it moves a threshold.", "threshold_shift_of_all_cells_V": {"mean": -0.204, "standard_error": 0.08, "cells": 128, "mean_from_the_stack_with_no_layer": 0.061}, "r2SCAN": {"vacuum_step_hafnia_less_silica_eV": -0.241, "slab_gap_eV": 3.189, "highest_filled_state_shares": {"O": 0.94, "Si": 0.0, "Hf": 0.05, "P": 0.0, "Dy": 0.0}, "lowest_empty_state_shares": {"O": 0.54, "Si": 0.46, "Hf": 0.0, "P": 0.0, "Dy": 0.0}, "threshold_shift_V": -0.71, "largest_force_left_eV_per_angstrom": 0.084, "dopants": {"Dy": {"effective_coordination_number": 5.23, "oxygen_bond_angstrom": 2.258, "share_of_its_oxygens_on_Si": 0.33, "share_of_its_oxygens_on_Hf": 0.33}, "P": {"effective_coordination_number": 3.96, "oxygen_bond_angstrom": 1.538, "share_of_its_oxygens_on_Si": 0.0, "share_of_its_oxygens_on_Hf": 0.62}}, "Si_O_Si_bridges": 45, "oxygens_on_one_Si": 5, "O_O_bonds": 0}, "structure_from_the_learned_potentials": {"cell_angstrom": [10.5, 10.5, 30.0], "elements": "O O O O Si O O Si O O O Si O O Si O O Si O O O O O O O O O O Si O Si O Si O O Si O Si O O O O Si O Si O O Si O O Si Si Si O O Si O O O O O Si Si O Si Si O Si Si Si O O O O O O O O O O Hf Hf Hf Hf Hf O Hf O O Hf Hf O O O O O O O O Hf O O O Hf Hf O Hf O O Hf Hf O Hf O O Hf O O O O O O Hf O O Hf Hf Hf O O Hf Hf Hf O Hf O O O O O O O O O P Dy O O O O O O O O P O P O O O O O P O Dy O Dy Dy", "tags": "010000101011000010001100101101100111011101101010101010001111111000110110212121212221211122121222221122121221111222212111122112112111222211111221111111111111111111111111", "positions_angstrom": [[1.927, 1.31, 7.783], [6.371, 7.989, 11.73], [3.949, 4.829, 6.012], [0.362, 1.265, 5.662], [1.901, 1.433, 6.15], [4.692, 8.739, 5.527], [4.258, 3.876, 12.646], [2.369, 4.428, 6.142], [9.127, 1.412, 13.535], [0.579, 6.617, 7.585], [0.48, 6.445, 12.022], [3.866, 4.995, 11.544], [9.398, 4.539, 7.363], [5.057, 4.369, 8.212], [8.849, 8.543, 6.207], [2.846, 0.21, 5.635], [10.407, 10.31, 11.746], [0.757, 1.27, 8.899], [10.086, 7.746, 5.486], [2.122, 8.178, 6.006], [8.339, 9.354, 12.84], [8.612, 5.043, 11.781], [7.41, 8.107, 5.574], [7.438, 3.297, 8.588], [5.613, 2.554, 10.271], [5.612, 6.641, 6.821], [4.972, 7.837, 9.572], [1.837, 8.499, 11.321], [5.364, 5.053, 6.781], [0.357, 3.939, 11.919], [3.623, 2.36, 12.984], [6.166, 9.104, 7.646], [8.04, 3.655, 7.111], [2.765, 4.233, 10.591], [10.435, 5.201, 9.679], [8.592, 8.096, 9.356], [9.86, 1.13, 8.095], [9.578, 10.413, 13.124], [4.396, 1.235, 12.088], [0.866, 2.492, 9.894], [2.357, 2.89, 5.588], [7.821, 9.34, 10.063], [6.074, 7.017, 10.443], [6.804, 4.389, 6.3], [1.567, 3.22, 11.149], [1.598, 4.3, 7.597], [1.837, 7.763, 13.918], [5.981, 8.136, 6.338], [6.674, 0.358, 11.646], [1.528, 5.65, 5.387], [5.412, 1.012, 10.906], [9.491, 1.085, 6.507], [6.038, 3.699, 9.287], [8.904, 10.156, 6.056], [3.611, 9.394, 7.833], [0.962, 7.053, 6.068], [2.171, 2.249, 12.251], [10.028, 8.145, 10.105], [7.506, 6.84, 9.639], [1.041, 10.308, 9.544], [5.385, 5.426, 10.682], [7.303, 9.361, 11.621], [1.84, 7.268, 12.421], [8.875, 8.168, 7.781], [4.966, 9.235, 8.724], [0.256, 5.11, 8.101], [3.22, 6.366, 12.062], [10.118, 5.274, 11.31], [3.306, 9.262, 6.234], [0.576, 9.282, 10.691], [5.021, 0.054, 9.667], [8.444, 2.309, 6.287], [2.548, 6.564, 24.551], [8.103, 2.036, 16.397], [2.544, 1.315, 24.554], [0.642, 2.618, 18.664], [6.046, 9.004, 24.61], [9.58, 5.492, 20.98], [4.293, 1.354, 22.6], [0.842, 5.355, 19.1], [9.547, 5.193, 23.08], [4.296, 2.607, 24.184], [0.797, 7.856, 24.182], [9.61, 4.187, 19.318], [7.795, 7.857, 24.181], [0.819, 10.411, 19.106], [0.946, 6.768, 20.514], [9.422, 0.19, 20.862], [7.795, 1.357, 22.599], [0.796, 2.606, 24.182], [0.854, 1.458, 20.527], [2.547, 9.004, 24.613], [2.559, 0.096, 20.936], [0.798, 4.078, 22.793], [0.792, 1.355, 22.598], [2.546, 3.756, 24.611], [9.545, 6.561, 24.552], [7.793, 6.606, 22.597], [1.436, 1.62, 16.497], [2.508, 9.396, 18.798], [6.044, 6.563, 24.552], [9.546, 3.752, 24.605], [5.966, 7.988, 20.764], [2.548, 10.443, 23.085], [9.372, 9.53, 18.935], [6.046, 1.314, 24.554], [6.046, 5.193, 23.081], [3.544, 1.979, 14.494], [3.591, 6.62, 16.48], [7.847, 6.859, 20.413], [4.055, 1.534, 20.428], [7.796, 9.33, 22.794], [6.046, 10.443, 23.084], [9.547, 9.001, 24.605], [6.047, 3.755, 24.608], [7.81, 1.581, 20.462], [4.294, 6.604, 22.595], [10.313, 3.555, 15.011], [7.696, 8.235, 18.892], [4.353, 10.422, 18.949], [5.976, 5.432, 20.693], [4.296, 4.077, 22.794], [4.296, 7.855, 24.182], [5.914, 0.94, 15.911], [5.689, 2.706, 20.066], [7.796, 2.607, 24.182], [6.096, 9.436, 19.391], [6.356, 4.162, 18.793], [4.296, 9.328, 22.795], [2.612, 5.574, 21.075], [1.854, 5.843, 17.442], [4.265, 6.686, 20.558], [9.548, 10.442, 23.082], [0.8, 9.329, 22.795], [2.546, 5.192, 23.081], [7.796, 4.079, 22.793], [7.682, 0.243, 18.943], [7.972, 5.451, 19.034], [7.951, 2.985, 18.986], [9.786, 7.932, 20.221], [3.794, 5.684, 18.704], [9.546, 1.31, 24.554], [0.795, 6.604, 22.597], [2.644, 9.62, 16.752], [6.658, 2.286, 15.961], [8.535, 3.637, 13.544], [4.729, 7.917, 18.372], [5.91, 5.854, 17.432], [2.18, 3.9, 17.083], [10.434, 9.945, 14.409], [9.672, 4.432, 17.241], [5.927, 3.14, 17.057], [1.4, 7.723, 18.049], [6.69, 3.013, 14.607], [1.808, 2.546, 17.65], [2.469, 2.63, 20.71], [4.601, 6.55, 17.624], [9.839, 9.697, 17.017], [8.709, 5.368, 15.016], [2.649, 7.98, 20.296], [3.081, 1.919, 18.257], [9.661, 2.7, 20.733], [9.891, 4.833, 15.792], [6.088, 0.25, 20.97], [9.901, 1.157, 15.772], [0.528, 5.967, 15.884], [0.967, 8.526, 15.749], [3.796, 0.889, 16.276]]}, "structure_after_r2SCAN": {"cell_angstrom": [10.5, 10.5, 30.0], "elements": "O O O O Si O O Si O O O Si O O Si O O Si O O O O O O O O O O Si O Si O Si O O Si O Si O O O O Si O Si O O Si O O Si Si Si O O Si O O O O O Si Si O Si Si O Si Si Si O O O O O O O O O O Hf Hf Hf Hf Hf O Hf O O Hf Hf O O O O O O O O Hf O O O Hf Hf O Hf O O Hf Hf O Hf O O Hf O O O O O O Hf O O Hf Hf Hf O O Hf Hf Hf O Hf O O O O O O O O O P Dy O O O O O O O O P O P O O O O O P O Dy O Dy Dy", "tags": "010000101011000010001100101101100111011101101010101010001111111000110110212121212221211122121222221122121221111222212111122112112111222211111221111111111111111111111111", "positions_angstrom": [[1.927, 1.31, 7.783], [6.447, 7.931, 11.705], [3.949, 4.829, 6.012], [0.362, 1.265, 5.662], [1.901, 1.433, 6.15], [4.692, 8.739, 5.527], [4.419, 3.84, 12.624], [2.369, 4.428, 6.142], [9.39, 1.376, 13.408], [0.579, 6.617, 7.585], [0.746, 6.365, 11.96], [3.979, 4.9, 11.503], [9.398, 4.539, 7.363], [5.057, 4.369, 8.212], [8.849, 8.543, 6.207], [2.846, 0.21, 5.635], [10.552, 10.169, 11.672], [0.757, 1.27, 8.899], [10.086, 7.746, 5.486], [2.122, 8.178, 6.006], [8.424, 9.362, 12.804], [8.726, 5.171, 11.793], [7.41, 8.107, 5.574], [7.438, 3.297, 8.588], [5.714, 2.555, 10.274], [5.612, 6.641, 6.821], [5.016, 7.816, 9.561], [1.996, 8.412, 11.077], [5.364, 5.053, 6.781], [0.336, 3.889, 11.892], [3.768, 2.335, 13.009], [6.166, 9.104, 7.646], [8.04, 3.655, 7.111], [2.809, 4.135, 10.648], [10.491, 5.165, 9.672], [8.636, 8.071, 9.355], [9.86, 1.13, 8.095], [9.735, 10.343, 13.046], [4.295, 1.238, 11.918], [0.974, 2.348, 10.027], [2.357, 2.89, 5.588], [7.889, 9.319, 10.074], [6.144, 6.994, 10.4], [6.804, 4.389, 6.3], [1.618, 3.15, 11.271], [1.598, 4.3, 7.597], [2.16, 7.819, 13.716], [5.981, 8.136, 6.338], [6.631, 0.293, 11.656], [1.528, 5.65, 5.387], [5.439, 1.02, 10.859], [9.491, 1.085, 6.507], [6.061, 3.788, 9.344], [8.904, 10.156, 6.056], [3.611, 9.394, 7.833], [0.962, 7.053, 6.068], [2.201, 2.358, 12.527], [10.083, 8.039, 10.073], [7.551, 6.813, 9.581], [1.012, 10.233, 9.401], [5.538, 5.292, 10.558], [7.346, 9.336, 11.626], [2.083, 7.258, 12.252], [8.875, 8.168, 7.781], [4.966, 9.235, 8.724], [0.256, 5.11, 8.101], [3.469, 6.356, 11.894], [10.226, 5.299, 11.297], [3.306, 9.262, 6.234], [0.673, 9.187, 10.566], [5.057, 0.065, 9.616], [8.444, 2.309, 6.287], [2.988, 6.422, 24.321], [8.509, 2.122, 16.116], [2.984, 1.173, 24.324], [1.09, 2.548, 18.456], [6.486, 8.862, 24.38], [10.025, 5.373, 20.752], [4.733, 1.212, 22.37], [1.29, 5.272, 18.872], [9.987, 5.051, 22.85], [4.736, 2.465, 23.954], [1.237, 7.714, 23.952], [10.053, 4.086, 19.103], [8.235, 7.715, 23.951], [1.263, 10.318, 18.921], [1.392, 6.647, 20.307], [9.848, 0.067, 20.638], [8.235, 1.215, 22.369], [1.236, 2.464, 23.952], [1.293, 1.374, 20.312], [2.987, 8.863, 24.383], [3.043, -0.035, 20.676], [1.238, 3.936, 22.564], [1.232, 1.214, 22.368], [2.986, 3.614, 24.381], [9.985, 6.419, 24.322], [8.233, 6.464, 22.367], [1.876, 1.519, 16.32], [2.941, 9.302, 18.613], [6.484, 6.421, 24.322], [9.986, 3.61, 24.375], [6.405, 7.852, 20.529], [2.988, 10.301, 22.855], [9.81, 9.442, 18.764], [6.486, 1.172, 24.324], [6.486, 5.051, 22.851], [3.97, 1.898, 14.485], [4.029, 6.514, 16.243], [8.303, 6.751, 20.188], [4.502, 1.421, 20.22], [8.236, 9.188, 22.564], [6.486, 10.301, 22.854], [9.987, 8.859, 24.375], [6.487, 3.613, 24.378], [8.22, 1.476, 20.234], [4.734, 6.462, 22.365], [10.722, 3.519, 14.805], [8.154, 8.133, 18.684], [4.811, 10.34, 18.651], [6.391, 5.278, 20.442], [4.736, 3.936, 22.564], [4.736, 7.713, 23.952], [6.428, 0.782, 15.663], [6.178, 2.562, 19.884], [8.236, 2.465, 23.952], [6.538, 9.307, 19.158], [6.793, 4.037, 18.594], [4.736, 9.186, 22.565], [3.051, 5.447, 20.844], [2.277, 5.777, 17.207], [4.704, 6.544, 20.332], [9.988, 10.301, 22.852], [1.24, 9.187, 22.565], [2.986, 5.05, 22.852], [8.236, 3.937, 22.563], [8.105, 0.144, 18.718], [8.401, 5.341, 18.82], [8.396, 2.88, 18.748], [10.227, 7.816, 20.023], [4.204, 5.578, 18.463], [9.986, 1.169, 24.324], [1.235, 6.462, 22.367], [3.071, 9.557, 16.571], [7.027, 2.195, 15.741], [8.819, 3.612, 13.462], [5.202, 7.78, 18.127], [6.321, 5.681, 17.192], [2.576, 3.832, 16.83], [10.638, 9.865, 14.288], [10.139, 4.381, 17.046], [6.243, 2.913, 16.899], [1.805, 7.658, 17.814], [6.939, 2.97, 14.42], [2.248, 2.483, 17.432], [2.918, 2.507, 20.542], [5.034, 6.417, 17.387], [10.27, 9.715, 16.856], [9.094, 5.317, 14.886], [3.097, 7.846, 20.057], [3.527, 1.912, 18.082], [10.093, 2.582, 20.506], [10.32, 4.787, 15.597], [6.508, 0.106, 20.74], [10.31, 1.143, 15.608], [0.945, 5.926, 15.652], [1.343, 8.533, 15.611], [4.338, 0.789, 16.253]]}, "notes_on_the_results": {"known_limit": "Where our DFT code holds a lanthanide's 4f shell in the core, it uses pslibrary's PAW files with an added f projector. That projector was set by agreement with VASP, so a repeat in VASP isn't wholly independent. "}, "run_times": ["melt and quench of 2 cells with the learned potential PET-MAD, 64 runs (168 atoms): 2,572 to 6,268 s each on 4 vCPUs (AMD EPYC, Intel Xeon).", "r²SCAN relaxation in our DFT code, 128 runs (168 atoms): 143 to 1,090 s each on 16 vCPUs (AMD EPYC, Intel Xeon).", "HSE06 single point in our DFT code, 4 runs (168 atoms): 658 to 1,428 s each on 16 vCPUs (AMD EPYC, Intel Xeon)."]}